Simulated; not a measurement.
{"formula": "PrCoGe2", "space_group": "Cmcm", "property": "Bader charges", "method": {"name": "r²SCAN, with Bader's analysis of the density", "program": "our DFT code", "known_error": "In our tests on ten compounds of lanthanides with 4f in the core, our DFT code's charge on the lanthanide was 0.03 to 0.08 e higher than VASP's, and no other element's differed by more."}, "notes": ["Sites are numbered by element in the order of the structure's list, and are given only where an element's atoms differ by 0.05 e or more.", "A Bader charge is not an oxidation state: in a salt it's usually smaller, and in an alloy it also counts how the atoms share the space.", "Our own script averages the atoms' charges, and gives any maximum of the density on a bond between two like atoms of a non-metal or metalloid to those atoms.", "Electrons between the atoms, as in an electride, count as an atom's unless the density has a maximum there.", "The remaining notes are on the crystal's structure and ground state.", "Pr is calculated as trivalent, with its 4f electrons held in the core, so their moment and levels are left out. Its PAW file is pslibrary's, regenerated with an added f projector that was set by agreement with VASP."], "caution": "The crystal's structure or ground state is in some doubt; see the notes after the results.", "structure": {"cell": {"a": 4.275, "b": 16.745, "c": 4.205}, "sites": [["Pr", "4c", 0, 0.1091, 0.25], ["Co", "4c", 0, 0.318, 0.25], ["Ge", "4c", 0, 0.4549, 0.25], ["Ge", "4c", 0, 0.7499, 0.25]], "relaxed_in": "r²SCAN", "starting_structure": "a calculated one from the Materials Project"}, "values": {"mean_charges_e": {"Pr": 1.54, "Co": -0.41, "Ge": -0.56}, "charges_of_unlike_sites_e": {"Ge1": -0.77, "Ge2": -0.35}, "mean_basin_volumes_Å3": {"Pr": 20.3, "Co": 14.3, "Ge": 20.4}}, "ground_state": {"method": "r²SCAN", "program": "our DFT code", "energy_above_hull_meV_per_atom": 0, "magnetic_order_without_4f_moments": "antiferromagnetic"}, "notes_on_the_results": {"notes": ["The remaining notes are on the crystal's structure and ground state.", "Only some starts reach its moments, and DFT often gives such a metal moments that the real one lacks, so this one's may not be real."]}, "run_times": {"this_property": ["Our DFT code, r²SCAN single point with Bader charges (16 atoms, 288 k-points, spin-polarised): 3.4 min on 16 vCPUs (AMD EPYC)."]}}